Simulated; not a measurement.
{"formula": "MnAlCl6", "space_group": "C2", "property": "one free layer's structure and bands, and the energy to peel it off the crystal", "method": {"name": "r²SCAN+U+rVV10 (U = 1.7 eV on Mn), with HSE06 for the gap that is marked so", "program": "dft", "known_error": "Layers with moments or a Hubbard U are all but untested against measurement, and in our tests of r²SCAN+rVV10 on others its exfoliation energies lay within the wide scatter of measurements for three crystals and 35% under the one measurement for a fourth, the gaps of 11 monolayers were on average a fifth narrower than tunnelling spectra give on a substrate (which itself narrows them), and the ionisation energies of three dichalcogenides were within 0.15 eV of the usual values on a substrate, so that with the narrow gaps their affinities came out 0.4 to 0.6 eV too large, while wide-gap BN's ionisation energy was 1.5 eV too small. Those tests were all without HSE06."}, "notes": ["Here k is in the reciprocal vectors of the layer's cell.", "The layer's gap and levels depend on the Hubbard U, and on the program: in our tests on three such layers, two programs' gaps differed by 0.03 to 0.5 eV.", "The layer's values leave out spin–orbit coupling.", "The free layer keeps the order of spins that it has within the crystal, and no other was tried.", "The shortest contact between the crystal's layers is Cl–Cl.", "The layer was relaxed with about 14 Å of vacuum between its images, keeping its symmetry, and wasn't tested for distortions or unstable vibrations. Its cell is converged to about 0.3% by its stress, with any steps made between relaxations in fixed cells.", "The space group and the ground state are the bulk crystal's, as are the sizes of the errors in the later notes, though their warnings about the method hold for the layer too.", "The remaining notes are on the crystal's structure and ground state.", "In our tests on five chlorides and bromides, the gap in r²SCAN with a U was up to 1.5 eV too narrow.", "r²SCAN+U+rVV10 can choose the wrong magnetic order, or give one to a crystal that really has none."], "caution": "Some of these results are doubtful; see the notes after them.", "values": {"exfoliation_energy_meV_per_Å2": 12.1, "exfoliation_energy_meV_per_atom": 47, "layer_band_gap_eV": 0.59, "layer_gap_is_direct": null, "layer_least_direct_gap_within_one_spin_eV": 0.62, "layer_least_direct_gap_at": "a point near k = (0.33, −0.16)", "layer_band_gap_hse06_eV": 1.62, "layer_ionisation_energy_eV": 7.38, "layer_electron_affinity_eV": 6.8, "layer_magnetic_order": "ferromagnetic", "layer_net_moment_μB_per_formula_unit": 4.0, "layer_thickness_between_outermost_nuclei_Å": 2.79, "layer_strain_when_freed_percent": 0.0, "layer_spacing_in_the_crystal_Å": 5.8, "shortest_contact_between_layers_Å": 3.6}, "structure": {"free_layer": {"layer_group_in_its_standard_setting": "c211", "cell": {"a": 5.914, "b": 6.066, "gamma": 119.17}, "columns": ["element", "x", "y", "height_Å", "moment_within_its_sphere_μB"], "atoms": [["Mn", 0.0012, 0.0025, 0.0, 3.77], ["Al", 0.6743, 0.3487, 0.0, 0.01], ["Cl", 0.9602, 0.3099, -1.393, -0.01], ["Cl", 0.6711, 0.6514, -1.342, 0.02], ["Cl", 0.3297, 0.0261, -1.303, -0.06], ["Cl", 0.6965, 0.0261, 1.303, -0.06], ["Cl", 0.9803, 0.6514, 1.342, 0.02], ["Cl", 0.3497, 0.3099, 1.393, -0.01]], "relaxed_in": "r²SCAN+U+rVV10 (U = 1.7 eV on Mn)"}, "bulk_crystal": {"cell": {"a": 5.914, "b": 10.593, "c": 6.044, "beta": 106.22}, "sites": [["Mn", "2a", 0, 0, 0], ["Al", "2a", 0, 0.6736, 0], ["Cl", "4c", 0.2205, 0.8251, 0.2326], ["Cl", "4c", 0.239, 0.6552, 0.7627], ["Cl", "4c", 0.2531, 0.0117, 0.7756]], "relaxed_in": "r²SCAN+U+rVV10 (U = 1.7 eV on Mn)", "starting_structure": "a calculated one from the Open Quantum Materials Database"}}, "ground_state": {"method": "r²SCAN+U+rVV10", "program": "dft", "energy_above_hull_meV_per_atom": 11, "magnetic_order": "ferromagnetic"}, "notes_on_the_results": {"notes": ["The layer's gap comes out indirect, with its valence top at Γ and its conduction bottom at a point near k = (0.36, −0.17), but by under 0.1 eV, too little for the method to settle.", "In HSE06, by the DFT code, at the same positions and without spin–orbit coupling, the layer's gap is 1.62 eV. The crystal's gap in HSE06 is 1.42 eV.", "Its electrons with a Hubbard U keep the orbitals that they fill in the crystal."]}, "run_times": {"this_property": ["r²SCAN+U+rVV10 single point, 8 runs (8 atoms, 252 k-points, spin-polarised): 6 to 30 s each on 16 vCPUs, summing to 2.4 min.", "r²SCAN+U+rVV10 single point, 2 runs (8 atoms, 36 k-points, spin-polarised, cell with vacuum): 37 s each on 4 vCPUs (Intel Xeon).", "r²SCAN+U+rVV10 relaxation in a fixed cell, 3 runs (8 atoms, 36 k-points, spin-polarised, cell with vacuum): from 24 s to 29 s (both of those: 5 steps) on 16 vCPUs (Intel Xeon), summing to 80 s.", "r²SCAN+U+rVV10 single point with band energies, 3 runs (8 atoms, 36 k-points, spin-polarised, cell with vacuum): from 26 s (bands at 17 k-points) to 33 s (bands at 53 k-points) on 16 vCPUs (Intel Xeon), summing to 91 s.", "HSE06 single point with band energies, 2 runs (8 atoms, spin-polarised): 12 s (36 k-points, bands at 3 k-points) and 73 s (12 k-points, bands at 5 k-points, cell with vacuum) on 16 vCPUs.", "Together these used 1.8 vCPU-hours."]}}